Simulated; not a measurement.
{"step": "MoO(HCl)(NH)* → MoO(NH)* + HCl*", "face": "β-Mo₂N(001)", "about": "Part of a network of reactions for the thermal atomic layer deposition of Mo2N on itself. The slab was cut from the crystal at rev-vdW-DF2's lattice (a = 4.244, c = 7.987 Å), and is 10.3 Å thick, with its lowest 67% of atoms held and Mo and N outermost. In rev-vdW-DF2 it had the lowest surface energy of 12 endings with the film's own formula, of 8 low-index faces that aren't polar, each in its smallest cell. In rev-vdW-DF2's tests of this slab with Cl, CO and an adatom, a finer k-mesh than the energies' moved an energy of adsorption by up to 0.03 eV (1.3%), a wider cell (where the site was the same) by 0.01 eV (0.4%), and more held layers by 0.01 eV (0.6%), where the percentages are of those energies' mean size. In rev-vdW-DF2 3.5% of the bulk crystal's phonon modes are imaginary, down to 125i cm⁻¹, so it may distort, though this slab didn't. By that functional's static energies this ending would take up more N wherever the film is stable, so a lone fragment here binds to a face that would probably be partly covered. Vibrations are taken on a rigid slab, so by the reduced mass the stretch of a bond to one of its N, other than H's, can be a quarter or more too low. The film is taken to be this form of the crystal, though it may grow in another, or be amorphous.", "method": "Plane-wave PAW DFT in our DFT code. rev-vdW-DF2 made the structures and vibrations, from starts that learned potentials proposed, and r²SCAN+rVV10, optB88-vdW and RPBE are single points on those structures. optB88-vdW is close kin to rev-vdW-DF2, so their agreement shows little, and RPBE has no dispersion, so it binds large fragments too weakly. A star marks what is adsorbed. Each fragment is alone in its cell on a clean face, where a film that grows is crowded and rough. Energies are electronic, with no zero-point energy unless they say so. The slab is Mo72N36, with its lowest 72 atoms held, in a cell of 1.08 nm² by 27.5 Å, with a dipole correction. Its k-mesh is 2×2 shifted for structures and 3×3 shifted for energies, which are extrapolated from a Gaussian smearing of 0.2 eV. Each energy had a search for lower electronic states. rev-vdW-DF2's also tested for a magnet, and the other methods have spin only where it found one. Wavenumbers are with the slab held still, so by the reduced mass the stretch of a bond to one of its atoms is too low, by up to about half where that atom is much the lighter. Reactants and products are each at their lowest found, and apart, from runs that aren't among those timed here. Atoms count as bonded within 1.22 times the sum of their covalent radii plus 0.1 Å, and hollows of different stacking aren't told apart.", "search": "The learned potential PET-MAD began 18 scans and 40 guesses with the bonds half made, and refined the lowest, which it also tried at 24 other places. Another learned potential climbed from 32 copies of the lowest tops. A second search began from a low pose of MoO(HCl)(NH)* that DFT had relaxed, and DFT also tried pulling that apart. DFT tried 3 of the lowest paths, and a lower one may exist. Moves between sites and conformers are taken to be faster than the step. One calculator jumped between all these structures, which is the likely cause of any warning on its trajectory's energy.", "known_errors": ["Against 15 barriers of small molecules on Ru, Rh, Ir and NiAl, derived from measurements (three are those of functionals that match molecular beams, one of them RPBE), the mean absolute error was 0.41 eV (46% of the mean size) in rev-vdW-DF2, 0.50 (55%) in r²SCAN+rVV10, 0.35 (39%) in optB88-vdW and 0.16 (18%) in RPBE. On average rev-vdW-DF2 put the 7 from the gas 0.56 eV (77%) too low, the 5 splittings on the surface 0.29 eV (31%) too low and the 3 recombinations 0.28 eV (22%) too high. In rev-vdW-DF2, 29 differences between them of over 0.2 eV (0.87 on average) were 58% off, and 86% had the right sign. So rev-vdW-DF2 missed our pass mark (0.2 eV and 25%, with differences under 50% off and 85% right in sign). RPBE met it. Trends between faces are barely tested. No measured case had a halogen, a precursor or a large ligand, or was on Mo or a silicide.", "In all 26 whole reactions that were checked against tabulated enthalpies (of metal halides, carbonyls and RuO₄), all four methods put the way from the gaseous precursor to the film too far uphill, by a mean 1.6 to 1.9 eV a molecule (47% to 57% of the mean size). Their spread doesn't show this error, and how it's shared among the steps is unknown.", "A random 162 steps were searched again on PET-MAD alone, about three times as hard and from another seed. In rev-vdW-DF2 its top was over 0.1 eV lower (about 14% of a typical barrier) in 24, and that much higher in 11. Only 10 of the lower ones were converged saddles that lead to the products, and those were at most 0.5 eV lower.", "As a test of the program alone, VASP made r²SCAN+rVV10 single points on the same structures for 1099 steps of smaller fragments without spin. Its barriers differed from our DFT code's by a mean 0.004 eV (0.6% of their mean size), and by at most 0.03."], "outcome": "In DFT a rough band between a minimum of the reactants and one of the products showed no saddle above both, so the top is the highest minimum on it.", "top_above_the_reactants_eV": {"r²SCAN+rVV10": 0.42, "optB88-vdW": 0.34, "RPBE": 0.0}, "reaction_energy_eV": {"rev-vdW-DF2": -0.11, "r²SCAN+rVV10": -0.1, "optB88-vdW": -0.12, "RPBE": 0.04, "range": "0.16 eV, of values near zero (0.02 eV without RPBE)", "signs": "differ, but only by RPBE's"}, "rates": {"about": "By transition-state theory, at kT/h over the highest in free energy of the top and the two sides, with no tunnelling, diffusion or count of equivalent paths. Where two fragments meet, a constant is per site, and is to be multiplied by both coverages. The adsorbate's atoms vibrate harmonically on a rigid slab, with imaginary modes and those under 50 cm⁻¹ raised to that, which understates the entropy of what is loosely bound.", "°C": [200, 300, 400], "forward": {"rev-vdW-DF2_zero_point_change_to_the_top_eV": -0.03, "rev-vdW-DF2_prefactor_over_the_top_at_300_°C_per_s": "3.9e+14", "log10_rate_constant_per_s": {"rev-vdW-DF2": [11.3, 12.0, 12.5], "r²SCAN+rVV10": [10.3, 11.2, 11.8], "optB88-vdW": [11.2, 11.9, 12.4], "RPBE": [12.9, 13.1, 13.1], "range": [2.6, 1.9, 1.3], "range_without_RPBE": [1.0, 0.8, 0.7]}}, "backward": {"rev-vdW-DF2_zero_point_change_to_the_top_eV": -0.01, "rev-vdW-DF2_prefactor_over_the_top_at_300_°C_per_s": "2.3e+14", "log10_rate_constant_per_s": {"rev-vdW-DF2": [9.7, 10.7, 11.3], "r²SCAN+rVV10": [8.9, 10.0, 10.7], "optB88-vdW": [9.5, 10.5, 11.2], "RPBE": [13.0, 13.1, 13.1], "range": [4.1, 3.1, 2.4], "range_without_RPBE": [0.8, 0.7, 0.6]}}}, "in_rev-vdW-DF2": {"apart": {"MoO(HCl)(NH)*": "Mo to 4 Mo; N to 1 Mo; O to 1 Mo", "MoO(NH)*": "Mo to 4 Mo; N to 1 Mo; O to 1 Mo", "HCl*": "Cl to 1 Mo"}, "along_the_path": {"before": {"parting_Mo1–Cl2_Å": 2.72, "bonded": "Mo to 4 Mo; N to 1 Mo; O to 1 Mo"}, "top": {"eV_against_the_top_on_the_structures_mesh": 0.0, "parting_Mo1–Cl2_Å": 6.46, "bonded": "Mo to 4 Mo; N to 1 Mo; O to 1 Mo"}, "after": {"eV_against_the_top_on_the_structures_mesh": 0.0, "parting_Mo1–Cl2_Å": 6.46, "bonded": "Mo to 4 Mo; N to 1 Mo; O to 1 Mo"}}, "at_the_top": {"bonds_to_the_slab_Å": {"Mo1–Mo(s)": [2.65, 2.65, 2.74, 2.74], "N4–Mo(s)": [2.09], "O6–Mo(s)": [2.02]}, "own_bonds_Å": {"Cl2–H3": 1.29, "Mo1–N4": 1.9, "N4–H5": 1.02, "Mo1–O6": 1.86}, "bader_charge_e": -0.88, "bader_charges_e": {"Mo1": 0.96, "Cl2": -0.27, "H3": 0.27, "N4": -1.2, "H5": 0.37, "O6": -1.0}, "work_function_eV": {"clean": 4.15, "with_it": 4.19}, "d_band_centre_of_the_bonded_atoms_when_clean_eV": -0.3, "largest_move_of_a_slab_atom_Å": 0.13, "wavenumbers_cm-1": "21i 10i 6 12 65 114 144 191 209 244 374 387 540 669 721 733 2864 3428", "structure_Å": "Mo1 0.00 0.00 1.50; Cl2 -0.39 -0.43 7.93; H3 0.46 0.46 8.34; N4 1.32 1.32 1.86; H5 1.87 1.86 2.54; O6 -1.31 -1.30 1.77; Mo(s) -1.50 -1.50 -0.24; Mo(s) 1.52 1.51 -0.21; Mo(s) -1.40 1.44 -0.23; Mo(s) 1.43 -1.41 -0.23"}}, "notes": ["In RPBE the top lies below the reactants or the products, so the barrier is only the rise to the higher of those."], "doubts": ["Some of these results are doubtful; see the notes after them."], "notes_on_the_results": {"doubts": ["The top had the program's warning on its electronic state: density in vacuum."]}, "run_times": ["a search for a fragment's poses with the learned potential PET-MAD (114 atoms): 1,831 s on 16 vCPUs (Intel Xeon).", "a search for a step's saddles with the learned potential PET-MAD, 2 runs (114 atoms): 2,042 to 2,072 s each on 16 vCPUs (AMD EPYC, Intel Xeon).", "rev-vdW-DF2 search for a saddle and its ends in our DFT code, with the learned potential PET-MAD choosing the steps, 2 runs (114 atoms): 1,210 to 1,887 s each on 16 vCPUs (AMD EPYC, Intel Xeon).", "rev-vdW-DF2 relaxation of a slab in our DFT code (108 atoms): 56 s on 16 vCPUs (AMD EPYC).", "rev-vdW-DF2 single point on a slab in our DFT code, with a search for lower electronic states, 3 runs (108 to 114 atoms): 31 to 1,487 s each on 16 vCPUs (AMD EPYC, Intel Xeon).", "r²SCAN+rVV10 single point on a slab in our DFT code, with a search for lower electronic states, 2 runs (108 to 114 atoms): 224 to 227 s each on 16 vCPUs (AMD EPYC).", "optB88-vdW single point on a slab in our DFT code, with a search for lower electronic states, 2 runs (108 to 114 atoms): 90 to 95 s each on 16 vCPUs (AMD EPYC, Intel Xeon).", "RPBE single point on a slab in our DFT code, with a search for lower electronic states, 2 runs (108 to 114 atoms): 108 to 122 s each on 16 vCPUs (AMD EPYC, Intel Xeon).", "searches for saddles and their ends with a learned potential, and not DFT (114 atoms): 39 s on one shared H100.", "rev-vdW-DF2 force constants of an adsorbate by finite differences in our DFT code (114 atoms): 868 s on 16 vCPUs (AMD EPYC)."]}